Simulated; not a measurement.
{"title": "In (adatom) + Si (top layer) → In (top layer) + Si (adatom), on Si(001)-2×1, strained by +3.0% in its plane, with its path", "sort": "an adatom's exchange into the top layer", "process": "epitaxy on Si from the vapour, or its doping, pretreatment or contamination", "equation": "In (adatom) + Si (top layer) → In (top layer) + Si (adatom)", "surface": "Si(001)-2×1, strained by +3.0% in its plane: rows of dimers, eight to a cell. It is clean. Before the step it holds one adatom, in the lowest place that was found outside the top layer. The displaced atom ends wherever the lowest path that was found leaves it, which needn't be its own lowest place.", "series": [{"series": "an adatom's exchange into the top layer, as the dopant changes (crystal: Si; face: (001)-2×1; cover: none; strain: strained by +3.0% in its plane)", "what_changes": "the dopant", "here": "In"}, {"series": "an adatom's exchange into the top layer, as the strain changes (dopant: In; crystal: Si; face: (001)-2×1; cover: none)", "what_changes": "the strain", "here": "strained by +3.0% in its plane"}], "method": {"slab": "The slab has 7 atomic layers, and was built, before its strain, at the bulk's r²SCAN+rVV10 lattice constants. Its lowest two layers are held, as is the underside's ending of H. The top's reconstruction and cover were chosen, and weren't tested against others. For this record DFT relaxed all but the 64 held atoms of the slab's 145 (InSi₁₁₂H₃₂), in a periodic cell of 15.84 by 15.84 Å at 90° (2.51 nm²) that is 22.5 Å high.", "dft": "Plane-wave PAW DFT in our DFT code, with a cutoff of 510 eV (around which the plane waves fade out), the single k-point (0.25, 0.25), Gaussian smearing of 0.02 eV and a dipole correction. Structures were converged on r²SCAN+rVV10's own forces, to 0.03 eV/Å unless a doubt says otherwise, by our optimiser, in which a learned potential only chooses the next point. Each energy is then a single point with a search for lower electronic states, magnetic ones included. The values in HSE06-D3(BJ), rev-vdW-DF2 and RPBE are such single points on r²SCAN+rVV10's structures, and not those methods' own minima or saddles. RPBE has no dispersion term, so can put a state that dispersion binds, as it does a large adsorbed molecule, far too high.", "search": "Paths were searched with the potential PET-MAD (PET-MAD-S 1.6, learned from r²SCAN without spin), with D3(BJ) added. It relaxed 30 chains of images to 5 given ends, and found 30 paths, repeats included. 6 of the lowest paths were then tried in DFT. The record gives one that runs downhill from the gas if there is one, and otherwise the lowest, preferring those without side reactions. Each saddle has a negative curvature in DFT, and was followed down on both sides. A lower path, or another reaction altogether, may exist.", "zero_point_terms": "They are harmonic, from the vibrations of 6 atoms at and around the reacting bonds, with all the others held. Each is for r²SCAN+rVV10's own states, and needn't suit a method whose value is between others. "}, "known_errors": ["This sort of step hasn't been checked against measurements. Where 17 of our saddles' energies from the gas were set against experiments, mostly for small molecules on silicon and metals, r²SCAN+rVV10 was off by 0.38 eV on average (70% of their mean size), and too low in 16. On the same structures the error was 0.30 eV (55%) in rev-vdW-DF2, 0.28 eV (51%) in RPBE.", "In 94 random steps of this kind, a second search with two to four times the tries found a path more than 0.1 eV lower, or one with no barrier, in 6, where barriers averaged 1.0 eV. Six slower ones hadn't ended, and neither search can find a mechanism that wasn't among its routes.", "On our structures, mostly of non-metals, VASP's single points repeated 133 of r²SCAN+rVV10's barriers to 0.008 eV on average (1% of their mean size), and 159 reaction energies to 0.012 eV (1%). A finer k-mesh moved such values by under 0.01 eV on average (under 1%), and by 0.17 eV at most.", "Energies are electronic ones, extrapolated to no smearing, with no zero-point, thermal or entropy terms and no spin–orbit coupling. They hold for this slab and coverage, and the slab's size wasn't varied for this case."], "doubts": ["Some of these results are doubtful; see the notes after them."], "reacting_bonds": {"site_and_mechanism": "the In adatom takes a top Si atom's place, and pushes it out onto the surface"}, "outcome": "5 saddles were found on the path.", "values": [{"quantity": "barrier", "definition": "The energy of saddle 2 less that of the surface before the step. It's the path's largest rise from a minimum to a later saddle.", "eV": {"r²SCAN+rVV10": 1.61, "HSE06-D3(BJ)": 1.65, "rev-vdW-DF2": 1.76, "RPBE": 1.94}, "agreement": "The slab's 3 methods with dispersion span 0.15 eV, or 9% of r²SCAN+rVV10's value.", "zero_point_term_to_add_eV": {"r²SCAN+rVV10": -0.02}}, {"quantity": "reverse barrier", "definition": "The energy of saddle 2 less that of the path's end. It's the largest such rise on the way back from the path's end.", "eV": {"r²SCAN+rVV10": 0.96, "HSE06-D3(BJ)": 0.84, "rev-vdW-DF2": 0.84, "RPBE": 0.98}, "agreement": "The slab's 3 methods with dispersion span 0.12 eV, or 12% of r²SCAN+rVV10's value.", "zero_point_term_to_add_eV": {"r²SCAN+rVV10": -0.02}}, {"quantity": "reaction energy", "definition": "The energy of the path's end less that of the surface before the step. It's negative where the step releases energy. The product is the minimum in which this path ends, and may not be the lowest.", "eV": {"r²SCAN+rVV10": 0.65, "HSE06-D3(BJ)": 0.81, "rev-vdW-DF2": 0.92, "RPBE": 0.96}, "agreement": "The slab's 3 methods with dispersion agree on the sign, and span 0.27 eV, or 42% of r²SCAN+rVV10's value. RPBE, without dispersion, has the same sign as r²SCAN+rVV10.", "zero_point_term_to_add_eV": {"r²SCAN+rVV10": 0.0}}, {"quantity": "reaction energy to the lowest product found", "definition": "The same equation's energy, to the lowest product found, which DFT relaxed from a like state that this or another case had reached on the same face. This case's series take this value. In it Si11 is bonded to Si6, Si10 and Si22; In145 is bonded to Si23, Si27 and Si12.", "eV": {"r²SCAN+rVV10": 0.31, "HSE06-D3(BJ)": 0.43, "rev-vdW-DF2": 0.63, "RPBE": 0.67}, "agreement": "The slab's 3 methods with dispersion agree on the sign, and span 0.32 eV, or 103% of r²SCAN+rVV10's value. RPBE, without dispersion, has the same sign as r²SCAN+rVV10."}], "rate_constants": {"about": "log₁₀ of rates in s⁻¹ over one saddle at one site, by harmonic transition-state theory. Each takes its method's energies, and r²SCAN+rVV10's quantum vibrations of the atoms that the zero-point terms cover, with those under 50 cm⁻¹ raised to that. The spread is that of the methods with dispersion. It isn't the whole error, since tunnelling, other paths, anharmonic motion and the other atoms' entropy are left out. None is given where a barrier is too low for the theory, or from a molecule that the method binds by under 3kT. They haven't been checked against measurements, and aren't rates of growth or etching.", "tables": [{"of": "From the surface before the step over saddle 2.", "rates": [{"celsius": 400, "log10_per_second": {"r²SCAN+rVV10": 0.7, "HSE06-D3(BJ)": 0.5, "rev-vdW-DF2": -0.3, "RPBE": -1.7}, "spread_in_decades": 1.0}, {"celsius": 600, "log10_per_second": {"r²SCAN+rVV10": 3.5, "HSE06-D3(BJ)": 3.3, "rev-vdW-DF2": 2.7, "RPBE": 1.6}, "spread_in_decades": 0.8}, {"celsius": 800, "log10_per_second": {"r²SCAN+rVV10": 5.2, "HSE06-D3(BJ)": 5.1, "rev-vdW-DF2": 4.5, "RPBE": 3.7}, "spread_in_decades": 0.7}, {"celsius": 1000, "log10_per_second": {"r²SCAN+rVV10": 6.4, "HSE06-D3(BJ)": 6.3, "rev-vdW-DF2": 5.8, "RPBE": 5.1}, "spread_in_decades": 0.6}]}, {"of": "Backwards from the path's end over saddle 2. ", "rates": [{"celsius": 400, "log10_per_second": {"r²SCAN+rVV10": 5.9, "HSE06-D3(BJ)": 6.8, "rev-vdW-DF2": 6.8, "RPBE": 5.7}, "spread_in_decades": 0.9}, {"celsius": 600, "log10_per_second": {"r²SCAN+rVV10": 7.5, "HSE06-D3(BJ)": 8.2, "rev-vdW-DF2": 8.2, "RPBE": 7.4}, "spread_in_decades": 0.7}, {"celsius": 800, "log10_per_second": {"r²SCAN+rVV10": 8.5, "HSE06-D3(BJ)": 9.1, "rev-vdW-DF2": 9.1, "RPBE": 8.4}, "spread_in_decades": 0.6}, {"celsius": 1000, "log10_per_second": {"r²SCAN+rVV10": 9.2, "HSE06-D3(BJ)": 9.7, "rev-vdW-DF2": 9.7, "RPBE": 9.2}, "spread_in_decades": 0.5}]}]}, "notes": ["Where two minima follow each other on the path, the saddle between them wasn't located. They can differ in conformation or in bonding.", "HSE06-D3(BJ)'s values are less sure, since the program warned of the surface before the step, saddle 1, saddle 2, saddle 3, saddle 4, saddle 5 and the path's end (dispersion reference change, gap may close).", "rev-vdW-DF2's values are less sure, since the program warned of saddle 2, saddle 3, saddle 4, saddle 5 and the path's end (unconfirmed state, changed order).", "In rev-vdW-DF2 the atoms' moments differ much from r²SCAN+rVV10's in saddle 1.", "RPBE's values are less sure, since the program warned of saddle 1, saddle 3, saddle 4, saddle 5 and the path's end (unconfirmed state, changed order)."], "states": {"about": "All of these are r²SCAN+rVV10's, unless a key names another method. An atom's number is its place in the cell, and a bonded neighbour is any atom within about 1.3 times the sum of the covalent radii, which at a saddle can be a mere contact. Energies count from the surface before the step, with any arriving gas far away. An imaginary wavenumber is from DFT's curvature along a direction that the optimiser's model gave, so its size is a lower limit. Bader's charges are left out where their basins were doubtful, and on a slab with covalent bonds between like atoms, where their signs can mislead. Löwdin's are on another scale, and are too positive by the electrons that their orbitals miss, as their mean shows. Atoms' moments are Hirshfeld's. A slab's gap and edges are those of the whole thin slab at its k-points, surface states and underside included, so they aren't the material's own. Those points omit Γ, so they can overstate even the slab's gap, and serve only to compare states. The dipole is the whole cell's, and is positive where its positive end is on top.", "in_order": [{"state": "the surface before the step", "is": "a minimum", "energy_eV": 0.0, "bonded_neighbours_Å": {"Si10": "Si9 2.30, Si26 2.38, Si22 2.39, In145 2.82", "In145": "Si10 2.82, Si6 2.83, Si22 3.15"}, "loewdin_charges_e": {"Si10": -0.06, "In145": 0.22, "mean of all atoms": 0.04}, "moments_muB": {"cell": 1.0, "Si5": 0.54, "Si4": -0.43, "Si3": 0.32, "Si9": 0.13}, "gap_eV": {"r²SCAN+rVV10": 0.25, "HSE06-D3(BJ)": 0.44}, "band_edges_from_the_vacuum_eV": {"r²SCAN+rVV10": {"highest_filled": -4.76, "lowest_empty": -4.51}, "HSE06-D3(BJ)": {"highest_filled": -4.8, "lowest_empty": -4.36}}, "dipole_e_Å": 0.03}, {"state": "the path's start", "is": "a minimum", "energy_eV": 0.0}, {"state": "intermediate 1", "is": "a minimum", "energy_eV": 0.04}, {"state": "saddle 1", "is": "a saddle", "energy_eV": 1.31, "imaginary_wavenumber_per_cm": 119, "bonded_neighbours_Å": {"Si10": "Si26 2.37, Si22 2.39, In145 2.59", "In145": "Si10 2.59, Si9 2.69, Si6 2.87, Si22 3.09"}, "loewdin_charges_e": {"Si10": -0.06, "In145": 0.23, "mean of all atoms": 0.04}, "moments_muB": {"cell": 1.0, "Si12": 0.46, "Si3": 0.44, "Si7": -0.44, "Si8": 0.43}, "gap_eV": {"r²SCAN+rVV10": 0.37, "HSE06-D3(BJ)": 0.58}, "dipole_e_Å": 0.04, "other_bonds_since_the_reactants": "Si9–In145 formed, and Si9–Si10 parted"}, {"state": "intermediate 2", "is": "a minimum", "energy_eV": 0.86, "other_bonds_since_the_reactants": "Si9–In145 formed, and Si6–In145 and Si9–Si10 parted"}, {"state": "saddle 2", "is": "a saddle", "energy_eV": 1.61, "imaginary_wavenumber_per_cm": 141, "bonded_neighbours_Å": {"Si10": "Si22 2.35, In145 2.51", "In145": "Si10 2.51, Si9 2.55, Si26 2.91, Si22 3.21"}, "loewdin_charges_e": {"Si10": -0.01, "In145": 0.25, "mean of all atoms": 0.04}, "moments_muB": {"cell": 1.0, "Si2": 0.45, "Si3": 0.44, "Si4": -0.44, "Si12": 0.44}, "gap_eV": {"r²SCAN+rVV10": 0.28, "HSE06-D3(BJ)": 0.52}, "dipole_e_Å": -0.09, "other_bonds_since_the_reactants": "Si9–In145 and Si26–In145 formed, and Si6–In145, Si9–Si10 and Si10–Si26 parted"}, {"state": "intermediate 3", "is": "a minimum", "energy_eV": 0.85, "other_bonds_since_the_reactants": "Si6–Si10, Si9–In145 and Si26–In145 formed, and Si6–In145, Si9–Si10 and Si10–Si26 parted"}, {"state": "saddle 3", "is": "a saddle", "energy_eV": 0.91, "imaginary_wavenumber_per_cm": 108, "bonded_neighbours_Å": {"Si10": "Si6 2.37, Si22 2.39, In145 2.60", "In145": "Si10 2.60, Si9 2.67, Si26 2.67, Si22 2.88"}, "loewdin_charges_e": {"Si10": -0.05, "In145": 0.18, "mean of all atoms": 0.04}, "moments_muB": {"cell": 1.0, "Si2": 0.45, "Si3": -0.44, "Si4": 0.44, "Si11": 0.44}, "gap_eV": {"r²SCAN+rVV10": 0.28, "HSE06-D3(BJ)": 0.51}, "dipole_e_Å": -0.11, "other_bonds_since_the_reactants": "Si6–Si10, Si9–In145 and Si26–In145 formed, and Si6–In145, Si9–Si10 and Si10–Si26 parted"}, {"state": "intermediate 4", "is": "a minimum", "energy_eV": 0.86, "other_bonds_since_the_reactants": "Si6–Si10, Si9–In145 and Si26–In145 formed, and Si6–In145, Si9–Si10 and Si10–Si26 parted"}, {"state": "intermediate 5", "is": "a minimum", "energy_eV": 0.78, "other_bonds_since_the_reactants": "Si6–Si10, Si9–In145 and Si26–In145 formed, and Si6–In145, Si9–Si10 and Si10–Si26 parted"}, {"state": "saddle 4", "is": "a saddle", "energy_eV": 1.14, "imaginary_wavenumber_per_cm": 82, "bonded_neighbours_Å": {"Si10": "Si6 2.31, Si22 2.68, In145 2.72", "In145": "Si9 2.63, Si26 2.64, Si10 2.72, Si22 2.77"}, "loewdin_charges_e": {"Si10": 0.14, "In145": 0.17, "mean of all atoms": 0.04}, "moments_muB": {"cell": 1.0, "Si3": 0.45, "Si4": -0.44, "Si11": 0.44, "Si7": -0.43}, "gap_eV": {"r²SCAN+rVV10": 0.34, "HSE06-D3(BJ)": 0.6}, "dipole_e_Å": -0.11, "other_bonds_since_the_reactants": "Si6–Si10, Si9–In145 and Si26–In145 formed, and Si6–In145, Si9–Si10 and Si10–Si26 parted"}, {"state": "intermediate 6", "is": "a minimum", "energy_eV": 0.68, "other_bonds_since_the_reactants": "Si5–Si10, Si6–Si10, Si9–In145 and Si26–In145 formed, and Si6–In145, Si9–Si10, Si10–Si22 and Si10–Si26 parted"}, {"state": "saddle 5", "is": "a saddle", "energy_eV": 0.7, "imaginary_wavenumber_per_cm": 108, "bonded_neighbours_Å": {"Si10": "Si6 2.30, Si5 2.35, In145 3.05", "In145": "Si9 2.59, Si22 2.61, Si26 2.68, Si10 3.05"}, "loewdin_charges_e": {"Si10": 0.08, "In145": 0.16, "mean of all atoms": 0.04}, "moments_muB": {"cell": 1.0, "Si9": 0.58, "Si4": -0.44, "Si7": -0.44, "Si8": 0.43}, "gap_eV": {"r²SCAN+rVV10": 0.44, "HSE06-D3(BJ)": 0.7}, "dipole_e_Å": -0.05, "other_bonds_since_the_reactants": "Si5–Si10, Si6–Si10, Si9–In145 and Si26–In145 formed, and Si6–In145, Si9–Si10, Si10–Si22 and Si10–Si26 parted"}, {"state": "the path's end", "is": "a minimum", "energy_eV": 0.65, "bonded_neighbours_Å": {"Si10": "Si6 2.30, Si5 2.35, In145 3.05", "In145": "Si9 2.59, Si22 2.61, Si26 2.68, Si10 3.05"}, "loewdin_charges_e": {"Si10": 0.08, "In145": 0.16, "mean of all atoms": 0.04}, "moments_muB": {"cell": 1.0, "Si9": 0.57, "Si4": -0.42, "Si7": -0.42, "Si8": 0.41}, "gap_eV": {"r²SCAN+rVV10": 0.46, "HSE06-D3(BJ)": 0.75}, "dipole_e_Å": -0.08, "other_bonds_since_the_reactants": "Si5–Si10, Si6–Si10, Si9–In145 and Si26–In145 formed, and Si6–In145, Si9–Si10, Si10–Si22 and Si10–Si26 parted"}]}, "structures": {"about": "Positions in Å of the reacting groups and the atoms that hold them, with the vacuum along +z. The slab is periodic in its plane, so two bonded atoms may be printed a cell apart. The minima and saddles are r²SCAN+rVV10's.", "the path's start": "Si5 0.86 3.97 14.65; Si6 3.22 3.99 14.64; Si9 0.92 7.94 14.29; Si10 3.19 7.86 14.69; Si22 3.82 5.92 13.43; Si26 3.86 9.87 13.61; In145 3.98 5.91 16.57", "saddle 1": "Si5 0.90 4.05 14.27; Si6 3.18 4.16 14.82; Si9 -0.02 7.78 15.13; Si10 4.19 7.87 14.94; Si22 3.89 6.01 13.47; Si26 3.89 9.83 13.64; In145 2.22 6.58 16.01", "saddle 2": "Si5 1.05 4.10 14.34; Si6 3.32 4.00 14.91; Si9 -0.19 8.00 15.17; Si10 4.66 6.95 15.49; Si22 3.94 5.85 13.54; Si26 3.88 9.74 13.73; In145 2.35 7.93 15.41", "saddle 3": "Si5 0.89 4.07 14.34; Si6 3.20 3.97 14.80; Si9 0.26 7.98 15.08; Si10 4.37 5.75 15.84; Si22 3.99 5.79 13.48; Si26 3.87 9.80 13.72; In145 2.91 7.82 15.22", "saddle 4": "Si5 0.92 4.17 14.61; Si6 3.26 3.80 14.43; Si9 0.09 7.97 15.15; Si10 3.20 5.44 16.05; Si22 3.86 5.80 13.48; Si26 3.86 9.87 13.66; In145 2.71 7.86 14.92", "saddle 5": "Si5 0.80 4.12 14.82; Si6 3.33 3.84 14.63; Si9 0.32 7.97 14.80; Si10 2.35 5.02 16.35; Si22 3.95 5.75 13.50; Si26 3.89 9.85 13.73; In145 2.89 7.66 14.93", "the path's end": "Si5 0.80 4.12 14.82; Si6 3.33 3.84 14.63; Si9 0.32 7.97 14.81; Si10 2.35 5.01 16.35; Si22 3.95 5.75 13.51; Si26 3.89 9.84 13.73; In145 2.89 7.66 14.93"}, "notes_on_the_results": {"doubts": ["In at least one state a bare dimer is flat, with opposed spins, where the clean face's are buckled. ", "The program warned of the lowest product in rev-vdW-DF2 (changed order).", "The program warned of the lowest product in HSE06-D3(BJ) (dispersion reference change).", "The single point of intermediate 1 has a force of 0.12 eV/Å, where the run that made its structure had 0.03.", "The program warned of the electronic state or energy of intermediate 1 (changed order).", "The program warned of the electronic state or energy of intermediate 2 (unconfirmed state).", "The program warned of the electronic state or energy of saddle 3 (changed order).", "The program warned of the electronic state or energy of intermediate 4 (changed order).", "The program warned of the electronic state or energy of intermediate 5 (unconfirmed state).", "The single point of saddle 4 has a force of 0.12 eV/Å, where the run that made its structure had 0.03.", "The program warned of the electronic state or energy of saddle 4 (changed order).", "The program warned of the electronic state or energy of intermediate 6 (unconfirmed state)."]}, "run_times": ["relaxations with the learned potential PET-MAD and D3(BJ), 5 runs (145 atoms): 86 to 253 s each on 8 vCPUs (AMD EPYC).", "r²SCAN+rVV10 relaxation in our DFT code, with the learned potential PET-MAD choosing the steps, 6 runs (145 atoms): 208 to 3,977 s each on 16 vCPUs (AMD EPYC, Intel Xeon).", "r²SCAN+rVV10 single point in our DFT code, with a search for lower electronic states, 19 runs (145 atoms): 359 to 1,447 s each on 16 vCPUs (AMD EPYC, Intel Xeon, Intel Xeon 6975P-C).", "search for the step's paths with the learned potential PET-MAD and D3(BJ) (145 atoms): 7,385 s on 16 vCPUs (AMD EPYC).", "r²SCAN+rVV10 search for saddles and their ends in our DFT code, with the learned potential PET-MAD choosing the steps (145 atoms): 38,613 s on 16 vCPUs (Intel Xeon).", "rev-vdW-DF2 single point in our DFT code, with a search for lower electronic states, 2 runs (145 atoms): 173 to 280 s each on 16 vCPUs (AMD EPYC).", "RPBE single point in our DFT code, with a search for lower electronic states, 2 runs (145 atoms): 136 to 635 s each on 16 vCPUs (AMD EPYC, Intel Xeon).", "HSE06-D3(BJ) single point in our DFT code, with a search for lower electronic states, 2 runs (145 atoms): 30 to 33 s each on one H100.", "rev-vdW-DF2 single points on 6 structures in our DFT code, with a search for lower electronic states (145 atoms): 4,002 s on 16 vCPUs (Intel Xeon 6975P-C).", "RPBE single points on 6 structures in our DFT code, with a search for lower electronic states (145 atoms): 6,836 s on 16 vCPUs (Intel Xeon).", "HSE06-D3(BJ) single points on 6 structures in our DFT code, with a search for lower electronic states (145 atoms): 163 s on one H100.", "r²SCAN+rVV10 force constants by finite differences in our DFT code, 7 runs (145 atoms): 1,106 to 7,315 s each on 16 vCPUs (AMD EPYC, AMD EPYC 9755, Intel Xeon, Intel Xeon Platinum 8488C)."]}